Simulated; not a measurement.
{"formula": "LiTbSe2", "space_group": "R-3m", "property": "lattice thermal conductivity", "of": {"temperature_K": 600}, "method": {"name": "the phonons' Boltzmann equation with three-phonon, four-phonon and isotope scattering, and wave-like tunnelling between branches, on forces from r²SCAN", "program": "Our DFT code, phono3py 4.13 and FourPhonon 1.3, with our own scripts for the force constants", "known_error": "In our tests near 300 K, some in PBEsol, crystals that were too anharmonic for this method or had imaginary modes came out at 0.3 to 4 times the measured value."}, "notes": ["The crystal is taken as perfectly ordered, and any mixing of its elements on one kind of site, as in a solid solution, would usually lower the conductivity, and greatly if their masses differ widely.", "Wavevectors q are in the reciprocal axes of the conventional cell.", "Our tests of these vibrations against measurement had no crystal with a partly filled 4f shell in the core.", "The remaining notes are on the crystal's structure and ground state.", "Tb is calculated as trivalent, with its 4f electrons held in the core, so their moment and levels are left out. Its PAW file is pslibrary's, regenerated with an added f projector that was set by agreement with VASP.", "The gap in r²SCAN is typically 20 to 30% too narrow, by our tests."], "caution": "Some of these results are doubtful; see the notes after them.", "structure": {"cell": {"a": 4.074, "c": 19.484}, "sites": [["Li", "3a", 0, 0, 0], ["Tb", "3b", 0, 0, 0.5], ["Se", "6c", 0, 0, 0.2507]], "relaxed_in": "r²SCAN", "starting_structure": "a calculated one from the Materials Project"}, "values": {"conductivity_W_per_m_K": null}, "ground_state": {"method": "r²SCAN", "program": "our DFT code", "energy_above_hull_meV_per_atom": 0, "magnetic_order_without_4f_moments": "none"}, "notes_on_the_results": {"notes": ["The conductivity isn't settled, since at 600 K the calculated widths of its phonons are on average 39.2% of their frequencies, counting none as over 100%, and we trust this perturbation theory only up to 8%. Without four-phonon scattering, whose calculated rates are unsure once they are so high, the mean width would be 7.1%. The fitted force constants give no imaginary phonon.", "The solution itself came to 0.74 W/(m K), as a mean over directions. That and the figures below may be far off, and count as no values. In our tests, crystals that were too anharmonic mostly came out at 0.4 to 0.9 times their measured conductivities, but CuI at 4 times. The force constants were fitted to the forces in 108 randomly displaced supercells, with Born charges found by perturbation theory in our DFT code with r²SCAN.", "By direction, the solution came to 0.90 W/(m K) in the plane of a and b, and 0.43 along c.", "The heat capacity is 1.76 MJ/(m³ K). In displacements as large as classical thermal motion's, the cubic forces are 30% of the harmonic ones. The strongest bonds set that figure, which says little of a loosely held atom. Over all the modes, most of which carry little heat, the phonons' widths are on average 39.2% of their frequencies, and would be 7.1% without four-phonon scattering. Four-phonon collisions make 30% of the scattering of those that carry the heat.", "Half of the heat is carried by phonons below 54 cm⁻¹, and nine tenths below 92, in a spectrum that reaches 310. Half is carried by free paths of over 4.0 nm, in modes that hold 2.3% of the heat capacity. Half is carried by phonons that are faster than 2.0 km/s, and half by those that live longer than 2.0 ps. These medians follow whichever modes still carry the heat, so more scattering can raise them. Those figures are of the mean over directions. In the worst one, half of the heat is carried by modes that hold 0.25% of the heat capacity, and the carriers' velocities have a median component that way of 1.5 km/s, and their lifetimes a median of 3.9 ps. In the best, those are 1.6%, 1.6 km/s and 1.9 ps.", "By frequency, in steps of 20 cm⁻¹ from zero, the shares of the heat are 9, 22, 26, 24, 12, 1 and 2%, with 4% above 140. By branch, counted from the lowest at each wavevector, the first 6 carry 12, 45, 37, 0, 1 and 1%, and the other 6 together 4%.", "These are the 8 modes with the largest shares of the heat on this mesh of 3,249 wavevectors, each with its number of equivalent wavevectors, its frequency, speed and lifetime, and their joint share: branch 3 at q = (1/19, 0, 0), ×6, 21 cm⁻¹, 4.1 km/s, 11 ps, 4.4%; branch 2 at q = (1/19, 0, 1/3), ×6, 17 cm⁻¹, 2.2 km/s, 18 ps, 2.0%; branch 2 at q = (1/19, 0, 0), ×6, 12 cm⁻¹, 2.5 km/s, 12 ps, 1.7%; branch 2 at q = (0, 1/19, 1/3), ×6, 17 cm⁻¹, 2.3 km/s, 12 ps, 1.5%; branch 3 at q = (0, 0, 1/3), ×2, 19 cm⁻¹, 3.3 km/s, 13 ps, 1.4%; branch 2 at q = (2/19, 0, 1/3), ×6, 27 cm⁻¹, 2.2 km/s, 17 ps, 1.4%; branch 2 at q = (1/19, 1/19, 2/3), ×12, 32 cm⁻¹, 2.0 km/s, 10 ps, 1.3%; branch 1 at q = (1/19, 0, 1/3), ×6, 17 cm⁻¹, 2.2 km/s, 11 ps, 1.2%. The modes nearest Γ also stand for the longer waves that the mesh misses, so their shares, and those of the lowest frequencies, depend on the mesh. The four-phonon rates are sampled at random, so the lifetime and share of a mode that is scattered mostly that way can be far off.", "It would be 49% higher without four-phonon scattering, the same with one isotope of each element, and the same by relaxation times. Tunnelling between modes gives 23% of it, or 0.17 W/(m K), which is left out of the shares of the heat above. Our own correction for the longest sound waves, which phono3py's mesh samples poorly, gives 5% of the conductivity. In grains of 100 nm, whose walls scatter every phonon, it is 0.69 W/(m K), or 93% as much. That includes 0.17 W/(m K) of tunnelling, which was calculated again with the walls' scattering added to the modes' widths. Of the heat in those grains, tunnelling aside, half is carried below 56 cm⁻¹ and nine tenths below 93, and the lowest three branches carry 94%. With tunnelling, the conductivity within such a grain is 0.84 W/(m K) along a, 0.84 along b and 0.39 along c. Tunnelling isn't calculated again for the mean values without four-phonon scattering and with one isotope of each element, but is held at 0.17 W/(m K).", "By the fitted force constants, the lowest optical mode at Γ is 117 cm⁻¹, moving the atoms mostly perpendicular to c, with 47% of its kinetic energy on Tb, 36% on Se and 17% on Li; and the lowest mode of the waves that double the cell, at q = (0, 0, 3/2), is 30 cm⁻¹, moving the atoms mostly perpendicular to c, with 57% of its kinetic energy on Tb and 43% on Se. Under 40 cm⁻¹ the fit can be off by tens of cm⁻¹, and can hide a weak instability. A mode can be low because its atoms are heavy, so these shares needn't show which atom is held most loosely.", "At 600 K its phonons are strongly damped. Heat then also shifts their frequencies, which is left out, and can change the value by a third or more. The 4f levels of Tb, which scatter phonons and hold heat in a real crystal, are left out.", "A separate calculation of its harmonic spectrum, by frozen waves, found no imaginary mode at its own wavevectors.", "The remaining notes are on the crystal's structure and ground state.", "Learned potentials relaxed some other structures of this formula and put them higher, and DFT didn't calculate them, so one may still be lower."]}, "run_times": {"this_property": ["Drawing of randomly displaced supercells: 1 s on 4 vCPUs (Intel Xeon).", "Our DFT code, r²SCAN single point, 16 runs: from 13 s (32 atoms, 12 k-points) to 23 s (32 atoms, 24 k-points) on 16 vCPUs (AMD EPYC), summing to 4.6 min.", "Our DFT code, r²SCAN single point, 96 runs: from 9 s (16 atoms, 2×2×2 k-mesh) to 56 s (32 atoms, 2×2×2 k-mesh) on 4 vCPUs, summing to 41 min.", "Our DFT code, r²SCAN DFPT permittivity and Born charges with their ground state (4 atoms, 108 k-points, 864-point k-mesh for the field's response in a reduced basis, 1,176-point k-mesh for the sum of the electric susceptibility): 3.5 min on 4 vCPUs (AMD EPYC).", "phono3py and FourPhonon, phonon Boltzmann transport with three-phonon scattering and randomly sampled four-phonon processes, after a fit of force constants to given forces (4 atoms, 3,249 three-phonon q-points): 2.2 min on 16 vCPUs (AMD EPYC).", "Together these used 4.8 vCPU-hours."]}}